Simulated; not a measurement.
{"formula": "FrAlPo2", "space_group": "C2/c", "property": "refractive index and optical absorption", "method": {"name": "r²SCAN+rVV10 by independent particles, moved to HSE06's gap, without excitons, local fields, phonons or spin–orbit coupling", "program": "dft", "known_error": "In our tests on 54 crystals with direct gaps over 1.2 eV, it missed the refractive index measured below the gap by 3% on average, while Abbe numbers were about a quarter too high, and absorption near the edge was often only half the measured."}, "notes": ["If p, d or f levels of Po form a band edge, spin–orbit coupling mixes them, which can brighten a weak or forbidden transition, though not one that parity forbids, and can shrink the spread between polarisations.", "The onsets share the error of HSE06's gap. We have no test against measurement on compounds of Po or At, and in our tests on 56 of Tl, Pb or Bi, HSE06 without spin–orbit coupling missed the measured gap by 0.5 eV on average, and was usually too wide.", "The remaining notes are on the crystal's structure and ground state.", "Nearly all the compounds of Fr and Po from which the hull is built are copies of like elements' compounds, so a missing competing phase is likelier than usual.", "Without spin–orbit coupling, the gap in r²SCAN+rVV10 of a compound of Pb, Bi or Po can be far wider than the real one, as it is in PbTe and Bi₂Te₃.", "With spin–orbit coupling a gap in r²SCAN+rVV10 is usually too narrow, so it needn't be nearer the real one than the gap without."], "caution": "Some of these results are doubtful; see the notes after them.", "values": {"refractive_index_at_long_wavelengths": 2.47, "electronic_permittivity": 6.1, "refractive_index_at_589_nm": 2.74, "refractive_index_at_589_nm_by_polarisation": {"nearly perpendicular to the bc plane": 2.63, "along b": 2.76, "at 10° from c": 2.82}, "birefringence_at_long_wavelengths": 0.165, "birefringence_at_589_nm": 0.194, "abbe_number": null, "onset_of_direct_absorption_at_1_per_μm_eV": 2.47, "onset_above_band_gap_eV": 0.34, "onset_of_direct_absorption_at_10_per_μm_eV": 2.88, "direct_absorption_at_589_nm_per_μm": 0, "efficiency_of_an_ideal_solar_cell_0.5_μm_thick_by_direct_absorption_percent": 11.6}, "structure": {"cell": {"a": 8.218, "b": 13.671, "c": 6.777, "beta": 114.78}, "sites": [["Fr", "4e", 0, 0.132, 0.25], ["Al", "4e", 0, 0.5015, 0.25], ["Po", "8f", 0.1915, 0.3839, 0.1004]], "relaxed_in": "r²SCAN+rVV10", "starting_structure": "a guess, made by putting other elements into another crystal's structure, with its cell estimated from like compounds, by learned potentials and a fit to DFT's volumes"}, "ground_state": {"method": "r²SCAN+rVV10", "program": "dft", "energy_above_hull_meV_per_atom": 0, "magnetic_order": "none"}, "notes_on_the_results": {"notes": ["Every transition is moved up by 0.25 eV, which makes the least direct gap 2.22 eV, as in HSE06. The band gap in HSE06 is 2.14 eV, and without phonons nothing is absorbed between the two.", "The transition across r²SCAN+rVV10's least direct gap, at Γ, is forbidden or nearly so: its Kane energy 2|p|²/m is under 0.01 eV. The first transition at that point whose mean Kane energy is 1 eV or more lies 0.17 eV higher.", "Some polarisation reaches 1 per μm at 2.42 eV, and at 2.50 eV all of them do, a spread of 0.08 eV. The first polarisation lies at 3° from a and the last nearly perpendicular to the ab plane, 88° apart.", "Up to 9 eV, the mean ε₂, smoothed by 0.1 eV, has a peak of 11 at 4.6 eV.", "The mean index rises by 0.3477 from 656 to 486 nm, for an Abbe number of 5.0, which doesn't count, since the crystal absorbs at or near those wavelengths.", "Sunlight (AM1.5G) offers 11.8 mA/cm² above the band gap of 2.14 eV, of which a film 500 nm thick on a mirror, with no reflection at its front, absorbs 6.9 by direct transitions. With only the radiative loss of a perfect absorber with that gap, a film's efficiency would be 11.6%.", "Spin–orbit coupling, which is left out, narrows the least direct gap by 0.58 eV, and may move the onsets by as much. The absorption at 589 nm could then be much stronger. A solar cell's efficiency could be far from this one."]}, "run_times": {"this_property": ["HSE06 single point with band energies (8 atoms, 36 k-points, bands at 10 k-points): 40 s on 32 vCPUs (Intel Xeon).", "r²SCAN+rVV10 single point with independent-particle optics, 2 runs (8 atoms, 48 k-points): 50 s (1 k-point for the optics, 19 empty bands) and 9.8 min (58 empty bands, k·p interpolation between the k-points) on 4 vCPUs (Intel Xeon).", "Together these used 64 vCPU-minutes."]}}